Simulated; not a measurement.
{"formula": "CuIn2AsTe2", "space_group": "I-4m2", "property": "Seebeck coefficient against doping and temperature", "of": {"carriers": "holes"}, "method": {"name": "Boltzmann equation at a constant relaxation time, on r²SCAN's bands with spin–orbit coupling and without rVV10", "program": "The DFT code and BoltzTraP2 26.3.1", "known_error": "In our tests on six undoped semimetals at 300 K, it had the wrong sign in four, and missed the measured coefficients by 9 to 177 μV/K. In later tests with the DFT code on ScAs and WSi₂, whose bands overlap by over 1 eV, it had the right signs, and missed their small coefficients by up to 7 μV/K. In our tests on 18 doped crystals with gaps under 1 eV in r²SCAN, it missed 76 measured coefficients by 24 μV/K in the median, and nine in ten by under 100."}, "notes": ["BoltzTraP2 interpolated the bands from 125 k-points that symmetry leaves distinct, and misses further points near the edges by about 7 meV.", "The undoped values hang on the gap, and the coefficient above all on the assumption that electrons and holes have the same relaxation time.", "Each mass is that of one parabolic band with as many holes and the same conductivity or Seebeck coefficient. Those are of the holes alone, and count the undoped crystal's own among them.", "The values without an axis are for grains of all orientations side by side.", "While one sign of carrier conducts, the coefficient depends on how the relaxation time changes with energy, and not on its length. The second set of values has scattering in proportion to the density of states, which in doped crystals missed measurements by more, nearly always falling short, and sometimes had the wrong sign.", "Doping only moves the Fermi level in the static crystal's bands, which is crude at 10²¹ per cm³. Phonon drag and polarons are left out, and whether the crystal can be so doped or so heated isn't calculated.", "The remaining notes are on the crystal's structure and ground state.", "r²SCAN+rVV10 puts Cu's and Ag's filled d levels too high, so such a compound's gap is typically 0.6 to 1.1 eV too narrow, and can close.", "With spin–orbit coupling a gap in r²SCAN+rVV10 is usually too narrow, so it needn't be nearer the real one than the gap without."], "caution": "Some of these results are doubtful; see the notes after them.", "values": {"net_doping_per_cm3": [1e+18, 1e+19, 1e+20, 1e+21], "seebeck_coefficient_microvolt_per_K": {"300 K": [35, 212, 99, 37], "600 K": [-53, 155, 173, 73], "900 K": [-79, 22, 215, 108]}, "seebeck_coefficient_with_scattering_by_density_of_states_microvolt_per_K": {"300 K": [-100, -192, 31, -3], "600 K": [-31, -90, -119, 4], "900 K": [-24, -45, -132, -7]}, "seebeck_coefficient_by_axis_microvolt_per_K": {"a": {"300 K": [33, 213, 100, 44], "600 K": [-48, 160, 178, 86], "900 K": [-72, 34, 227, 121]}, "c": {"300 K": [41, 210, 95, 16], "600 K": [-62, 143, 160, 30], "900 K": [-92, -5, 186, 56]}}, "conductivity_over_relaxation_time_1e18_per_ohm_m_s": {"300 K": [0.2, 0.6, 4.9, 34], "600 K": [0.78, 0.78, 4.5, 33], "900 K": [1.7, 1.5, 4.3, 31]}, "conductivity_over_relaxation_time_by_axis_1e18_per_ohm_m_s": {"a": {"300 K": [0.21, 0.61, 5.0, 39], "600 K": [0.79, 0.81, 4.8, 38], "900 K": [1.8, 1.6, 4.6, 37]}, "c": {"300 K": [0.19, 0.59, 4.6, 25], "600 K": [0.75, 0.74, 4.1, 22], "900 K": [1.7, 1.4, 3.6, 19]}}, "undoped_seebeck_coefficient_microvolt_per_K": {"300 K": -79, "600 K": -75, "900 K": -88}, "undoped_seebeck_coefficient_with_scattering_by_density_of_states_microvolt_per_K": {"300 K": -45, "600 K": -23, "900 K": -22}, "undoped_seebeck_coefficient_by_axis_microvolt_per_K": {"a": {"300 K": -78, "600 K": -71, "900 K": -82}, "c": {"300 K": -81, "600 K": -84, "900 K": -100}}, "undoped_conductivity_over_relaxation_time_1e18_per_ohm_m_s": {"300 K": 0.27, "600 K": 0.85, "900 K": 1.8}, "undoped_conductivity_over_relaxation_time_by_axis_1e18_per_ohm_m_s": {"a": {"300 K": 0.28, "600 K": 0.86, "900 K": 1.8}, "c": {"300 K": 0.25, "600 K": 0.83, "900 K": 1.7}}, "undoped_carriers_of_each_sign_per_cm3": {"300 K": 3.1e+17, "600 K": 1.9e+18, "900 K": 6.1e+18}, "fermi_level_below_the_valence_band_top_eV": {"300 K": [-0.04, 0.02, 0.12, 0.37], "600 K": [-0.13, -0.05, 0.09, 0.36], "900 K": [-0.18, -0.13, 0.05, 0.33]}, "conductivity_mass_in_electron_masses": {"300 K": [0.44, 0.48, 0.58, 0.82], "600 K": [0.56, 0.57, 0.62, 0.86], "900 K": [0.65, 0.66, 0.69, 0.91]}, "seebeck_mass_in_electron_masses": {"300 K": [0.5, 0.57, 0.76, 1.2], "600 K": [0.72, 0.74, 0.84, 1.3], "900 K": [0.88, 0.89, 0.95, 1.3]}, "highest_power_factor_over_relaxation_time_1e10_W_per_m_K2_s": {"300 K": 4.7, "600 K": 18, "900 K": 36}, "doping_at_that_power_factor_per_cm3": {"300 K": 1e+20, "600 K": 1e+21, "900 K": 1e+21}, "seebeck_coefficient_at_that_power_factor_microvolt_per_K": {"300 K": 99, "600 K": 73, "900 K": 108}, "with_a_coefficient_of_at_least_100_microvolt_per_K": {"highest_power_factor_over_relaxation_time_1e10_W_per_m_K2_s": {"300 K": 4.7, "600 K": 17}, "doping_at_that_power_factor_per_cm3": {"300 K": 1e+20, "600 K": 4e+20}, "seebeck_coefficient_at_that_power_factor_microvolt_per_K": {"300 K": 101, "600 K": 100}}, "gap_of_these_bands_eV": 0.02}, "structure": {"cell": {"a": 4.356, "c": 18.507}, "sites": [["Cu", "2a", 0, 0, 0], ["In", "4e", 0, 0, 0.3309], ["As", "2c", 0, 0.5, 0.25], ["Te", "4f", 0, 0.5, 0.5735]], "relaxed_in": "r²SCAN+rVV10", "starting_structure": "a calculated one, made by putting other elements into a structure from the Materials Project or the Crystallography Open Database and relaxing it with the learned potential PET-OMat"}, "ground_state": {"method": "r²SCAN+rVV10", "program": "dft", "energy_above_hull_meV_per_atom": 2, "magnetic_order": "none"}, "notes_on_the_results": {"notes": ["The undoped crystal's own electrons and holes change the coefficient by 10 μV/K or more up to 10¹⁹ per cm³ at 300 K, up to 10¹⁹ at 600 K and up to 10²⁰ at 900 K, and the second set's often at heavier doping and lower temperature too. Those values, of which some even have their sign reversed, hang on the gap, and on giving electrons and holes the same relaxation time. r²SCAN usually makes a gap too narrow. HSE06 gives these bands a gap of 0.44 eV.", "The bands have a gap of 0.02 eV, against a gap of 0.15 eV without spin–orbit coupling. A narrow gap or an overlap can change much with the method, and these results with it.", "Within 0.3 eV of their top, the valence bands have maxima at Γ (one valley) and at Γ (one valley, 0.06 eV lower).", "The highest power factor is sought among the dopings of 10¹⁷ to 10²¹ per cm³ that give the coefficient the carriers' own sign, and leave the Fermi level within 0.5 eV of the gap. At 600 and 900 K it is still rising at one of those limits. At 300 and 600 K its coefficient is under 100 μV/K in size, so the carriers' own conduction of heat would leave a poor thermoelectric."]}, "run_times": {"this_property": ["r²SCAN single point, 2 runs (6 atoms): 3 s (64 k-points) and 7 s (243 k-points) on 4 vCPUs (AMD EPYC 9R45).", "r²SCAN single point with band energies, 3 runs (6 atoms, 147 k-points): from 6 s (bands at 3 k-points) to 12 s (bands at 65 k-points) on 4 vCPUs, summing to 25 s.", "r²SCAN+SOC single point with band energies, 3 runs (6 atoms, 100 k-points): from 12 s (bands at 30 k-points) to 24 s (bands at 84 k-points) on 16 vCPUs (AMD EPYC), summing to 52 s.", "r²SCAN+SOC single point with band energies (6 atoms, 100 k-points, bands at 3 k-points): 25 s on 4 vCPUs (AMD EPYC).", "BoltzTraP2, band interpolation and Boltzmann transport (6 atoms, 8 bands, 125 irreducible k-points): 9 s on 4 vCPUs (AMD EPYC).", "BoltzTraP2, band interpolation and search for valleys (6 atoms, 8 bands, 125 irreducible k-points): 7 s on 4 vCPUs (AMD EPYC).", "Together these used 19 vCPU-minutes."]}}